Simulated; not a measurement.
{"formula": "FeRuRh2Ir4", "space_group": "P4/mmm", "property": "altermagnetism and spin splitting", "method": {"name": "r²SCAN", "program": "dft", "known_error": "Its classing of a given order agreed with a second analysis for all 137 antiferromagnets in our tests, so it is as sure as the calculated order and structure."}, "notes": ["In the calculated order, spins are opposed in half of the Fe–Fe pairs at 3.80 Å and in all at 5.37 Å. The real crystal's pattern can be another.", "The values leave out spin–orbit coupling.", "The remaining notes are on the crystal's structure and ground state.", "r²SCAN puts the magnetic metals Cr, Fe and Co too low in energy beside many of their compounds, so one that has been made can seem unstable, most of all where that element is among its competing phases.", "r²SCAN can give a metal moments that are too large, or that the real one lacks, and can choose the wrong order."], "values": {"is_altermagnet": false, "largest_spin_moment_within_a_sphere_μB": 3.1}, "structure": {"cell": {"a": 3.798, "c": 7.634}, "sites": [["Fe", "1a", 0, 0, 0], ["Ru", "1c", 0.5, 0.5, 0], ["Rh", "1b", 0, 0, 0.5], ["Rh", "1d", 0.5, 0.5, 0.5], ["Ir", "4i", 0, 0.5, 0.2472]], "relaxed_in": "r²SCAN", "starting_structure": "a calculated one from the Alexandria database"}, "ground_state": {"method": "r²SCAN", "program": "dft", "energy_above_hull_meV_per_atom": 60, "magnetic_order": "antiferromagnetic"}, "notes_on_the_results": {"notes": ["It isn't an altermagnet, since a translation takes one spin's atoms to the other's, which makes the two spins' bands the same at every k-point. None of the orders that were searched is one."]}}